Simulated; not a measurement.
{"formula": "Au6Sn2Ge", "space_group": "C2/m", "property": "relaxed structure and formation energy", "method": {"name": "r²SCAN", "program": "dft", "known_error": "On alloys and other crystals with few anions or none in our tests, it missed measured formation enthalpies by 0.05 eV per atom and volumes by 1.5% on average. Its competing phases and elements may have used any of our builds. Put on one zero, their energies agreed within 0.13 meV per atom in nine of ten, but about one magnetic run in fifty ended in another state."}, "notes": ["A learned potential took the relaxation's first steps, and DFT finished it. No distortion of lower symmetry was looked for, except any that an order of spins or orbitals brings, so the crystal may be unstable against one.", "The values with spin–orbit coupling rest on a further run, with no atom moved. All the others leave it out.", "The hull is built from a list of measured and predicted phases of these elements, in the same method. Most of those were relaxed by a learned potential and then loosely by DFT, which in a few left the potential's cell as it was.", "In our tests the cohesive energies of 22 transition metals missed by 0.4 eV per atom on average, and a compound carries its elements' errors in proportion.", "The states at the Fermi level are averaged over about 0.1 eV.", "A label such as Au1 counts that element's sites, in the structure's order.", "The formation energy is relative to fcc Au, grey Sn and diamond Ge.", "Our list of phases has no other structure of this formula, so none was compared.", "r²SCAN puts grey tin, the reference for Sn, about 0.1 eV per atom too far below white tin, the metal (against the real difference in Mehl et al., arXiv:2010.07168). So a metal's formation energy can be about 0.1 eV too high for each Sn atom, as our fit to measured intermetallics also finds, with a wide scatter. That changes its energy above the hull only where elemental Sn is a competing phase."], "values": {"formation_energy_eV_per_atom": 0.052, "energy_above_hull_meV_per_atom": 110, "cohesive_energy_eV_per_atom": 3.39, "band_gap_eV": 0.0, "states_at_fermi_level_per_eV_per_atom": 0.35, "unenhanced_sommerfeld_coefficient_mJ_per_K2_per_mol_of_atoms": 0.82, "density_g_per_cm3": 13.04, "volume_Å3_per_atom": 21.1, "magnetic_order": "none", "formation_energy_with_spin_orbit_eV_per_atom": 0.056, "band_gap_with_spin_orbit_eV": 0.0, "states_at_fermi_level_with_spin_orbit_per_eV_per_atom": 0.36, "dimensions_of_bonding": 3, "is_polar": false, "nearest_neighbours_Å": {"Au–Ge": 2.53, "Au–Sn": 2.75}, "neighbours": {"Au1": "1 Ge at 2.53 Å, 1 Sn at 2.79 Å and 5 Au (1 at 2.84, 2 at 2.87 and 2 at 2.91 Å)", "Au2": "3 Sn (1 at 2.75 and 2 at 2.93 Å) and 5 Au (1 at 2.84, 2 at 2.87 and 2 at 2.93 Å)", "Au3": "2 Ge at 2.67 Å, 3 Au (1 at 2.81 and 2 at 2.91 Å) and 2 Sn at 2.83 Å", "Sn": "6 Au at 2.75 to 2.93 Å, 1 Ge at 3.20 Å and 2 Sn at 3.42 Å", "Ge": "6 Au (2 at 2.53 and 4 at 2.67 Å) and 2 Sn at 3.20 Å"}, "shortest_distances_of_other_pairs_Å": {"Ge–Ge": 3.73}, "lowest_mixture_of_other_formulas": [{"formula": "AuSn", "space_group": "P6_3/mmc", "share_of_atoms": 0.444, "formation_energy_eV_per_atom": -0.13, "structure_is_from": "the Materials Project"}, {"formula": "Au", "share_of_atoms": 0.444}, {"formula": "Ge", "share_of_atoms": 0.111}], "energy_above_that_mixture_meV_per_atom": 110}, "structure": {"cell": {"a": 17.063, "b": 3.73, "c": 6.351, "beta": 110}, "sites": [["Au", "4i", 0.1103, 0, 0.8166], ["Au", "4i", 0.2621, 0, 0.1863], ["Au", "4i", 0.471, 0, 0.6818], ["Sn", "4i", 0.1614, 0, 0.4442], ["Ge", "2a", 0, 0, 0]], "relaxed_in": "r²SCAN", "before_relaxation": {"source": "a calculated one from the Alexandria database", "space_group": "C2/m", "cell": {"a": 17.572, "b": 3.64, "c": 6.498, "beta": 109.35}, "sites": [["Au", "4i", 0.1117, 0, 0.8238], ["Au", "4i", 0.2605, 0, 0.1856], ["Au", "4i", 0.4718, 0, 0.6788], ["Sn", "4i", 0.1615, 0, 0.4447], ["Ge", "2a", 0, 0, 0]]}}, "notes_on_the_results": {"notes": ["No lower state came from starting with parallel spins."]}, "run_times": {"relaxation_and_ground_state": ["The learned potential PET-MAD, first guess at the structure, which DFT may not use (9 atoms): 10 s on 4 vCPUs (Intel Xeon).", "r²SCAN single point, 2 runs (9 atoms): 17 s (200 k-points, light settings) and 28 s (60 k-points, spin-polarised) on 4 vCPUs (Intel Xeon).", "r²SCAN single point, 3 runs (9 atoms): from 11 s (480 k-points) to 12 s (200 k-points, spin-polarised, light settings) on 16 vCPUs (Intel Xeon), summing to 34 s.", "r²SCAN relaxation, 2 runs (9 atoms): 8 s (225 k-points, 7 steps) and 16 s (480 k-points, 6 steps) on 16 vCPUs (AMD EPYC).", "r²SCAN single point with band energies (9 atoms, 240 k-points, bands at 372 k-points): 7 s on 16 vCPUs (AMD EPYC).", "r²SCAN single point with density of states (9 atoms, 135 k-points, 1,080-point k-mesh for the density of states): 6 s on 16 vCPUs (AMD EPYC).", "r²SCAN+SOC single point with density of states (9 atoms, 135 k-points, 1,080-point k-mesh for the density of states): 56 s on 16 vCPUs (Intel Xeon).", "Together these used 38 vCPU-minutes."]}}